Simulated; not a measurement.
{"formula": "Ce3AgSiS7", "space_group": "P6_3", "property": "relaxed structure and formation energy", "method": {"name": "r²SCAN", "program": "dft", "known_error": "On compounds other than oxides and halides in our tests, it missed measured formation enthalpies by 0.06 eV per atom and volumes by 1.6% on average."}, "notes": ["The hull is built from a list of measured and predicted phases of these elements, in the same method. Most of those were relaxed by a learned potential and then loosely by DFT, which in a few left the potential's cell as it was.", "In our tests the cohesive energies of 22 transition metals missed by 0.4 eV per atom on average, and a compound carries its elements' errors in proportion.", "A label such as S1 counts that element's sites, in the structure's order.", "The formation energy is relative to fcc Ag, fcc Ce, diamond Si and orthorhombic S₈.", "Our list of phases has no other structure of this formula, so none was compared.", "r²SCAN leaves the 4f electron of trivalent Ce at the Fermi level, which can make an insulator a metal. A partly filled 4f shell has several states in r²SCAN, and a calculation can end in one that is up to 0.1 eV per atom above the lowest.", "r²SCAN can choose the wrong magnetic order, or give one to a crystal that really has none.", "The moment on Ce is the spin alone, without the orbital moment, which opposes the spin and is usually larger."], "caution": "Some of these results are doubtful; see the notes after them.", "structure": {"cell": {"a": 10.39, "c": 5.79}, "sites": [["Ag", "2a", 0, 0, 0], ["Ce", "6c", 0.1239, 0.3599, 0.4527], ["Si", "2b", "1/3", "2/3", 0.8638], ["S", "2b", "1/3", "2/3", 0.2274], ["S", "6c", 0.0894, 0.2655, 0.9676], ["S", "6c", 0.117, 0.5913, 0.7221]], "relaxed_in": "r²SCAN", "before_relaxation": {"source": "a calculated one from the Materials Project", "space_group": "P6_3", "cell": {"a": 10.33, "c": 5.773}, "sites": [["Ag", "2a", 0, 0, 0], ["Ce", "6c", 0.124, 0.3591, 0.4394], ["Si", "2b", "1/3", "2/3", 0.8524], ["S", "2b", "1/3", "2/3", 0.2193], ["S", "6c", 0.0907, 0.2669, 0.9539], ["S", "6c", 0.1153, 0.5903, 0.7081]]}}, "values": {"formation_energy_eV_per_atom": -1.782, "energy_above_hull_meV_per_atom": 0, "cohesive_energy_eV_per_atom": 5.13, "band_gap_eV": 0.92, "gap_is_direct": true, "least_direct_gap_eV": 0.92, "density_g_per_cm3": 4.79, "volume_Å3_per_atom": 22.55, "magnetic_order": "antiferromagnetic", "kind_of_order_is_decided_in_this_method": false, "net_moment_μB_per_formula_unit": 0.0, "dimensions_of_bonding": 3, "is_polar": true, "nearest_neighbours_Å": {"Si–S": 2.11, "Ag–S": 2.44, "Ce–S": 2.9}, "neighbours": {"Ag": "3 S at 2.44 Å, 2 Ag at 2.90 Å and 3 Ce at 3.30 Å [AgS₃ trigonal plane]", "Ce": "8 S at 2.90 to 3.11 Å and 1 Ag at 3.30 Å", "Si": "4 S (1 at 2.11 and 3 at 2.14 Å) [SiS₄ tetrahedron, angles 106 to 113°]", "S1": "1 Si at 2.11 Å and 3 Ce at 3.11 Å", "S2": "1 Ag at 2.44 Å and 4 Ce (2 at 2.94, 1 at 2.98 and 1 at 3.10 Å)", "S3": "1 Si at 2.14 Å and 3 Ce (1 at 2.90, 1 at 3.01 and 1 at 3.09 Å)"}, "shortest_distances_of_other_pairs_Å": {"Ce–Si": 3.69}, "lowest_mixture_of_other_formulas": [{"formula": "Ce6AgSi2S14", "space_group": "P3", "share_of_atoms": 0.958, "formation_energy_eV_per_atom": -1.85, "structure_is_by_analogy": true}, {"formula": "Ag", "share_of_atoms": 0.042}], "energy_above_that_mixture_meV_per_atom": -10}, "notes_on_the_results": {"notes": ["DFT reaches this structure both by itself and after a learned potential has taken the relaxation's first steps. No distortion of lower symmetry was looked for, except any that an order of spins or orbitals brings, so the crystal may be unstable against one.", "Through its 3 S, Ag shares edges with 3 Ce, and corners with 6 Ce. Through its 8 S, Ce shares faces with 2 Ce, edges with 1 Ag, 4 Ce and 1 Si, and corners with 2 Ag, 6 Ce and 2 Si. Through its 4 S, Si shares edges with 3 Ce, and corners with 6 Ce.", "The relaxed crystal is itself among the listed phases, one from the Materials Project, and the Materials Project or the COD lists a sample in its space group.", "The magnetic order is undecided, since the lowest states are too close to rank with confidence.", "The band gap is direct, at M. The valence bands are as high at Γ, to within 0.01 eV.", "Beside the open 4f shell of trivalent Ce, the gap in r²SCAN usually opens at the 4f levels, and one of this size was typically a third of HSE06's in our tests."]}, "run_times": {"relaxation_and_ground_state": ["The learned potential PET-MAD, first guess at the structure, which DFT may not use (24 atoms): 15 s on 4 vCPUs (AMD EPYC).", "r²SCAN single point, 3 runs (24 atoms): from 1.7 min (45 k-points, light settings) to 32 min (36 k-points, spin-polarised) on 4 vCPUs (AMD EPYC), summing to 60 min.", "r²SCAN single point, 17 runs (spin-polarised): from 2.2 min (24 atoms, 45 k-points, light settings) to 98 min (48 atoms, 48 k-points, light settings) on 16 vCPUs (AMD EPYC), summing to 5.2 h.", "r²SCAN single point, 4 runs (spin-polarised): from 49 min (48 atoms, 40 k-points, light settings) to 2.5 h (48 atoms, 56 k-points) on 32 vCPUs, summing to 5.4 h.", "r²SCAN relaxation, with its SCF unconverged, 3 runs (24 atoms, spin-polarised): from 3.4 min (45 k-points) to 6.0 min (112 k-points) on 16 vCPUs (AMD EPYC), summing to 13 min.", "r²SCAN relaxation, 3 runs (24 atoms, spin-polarised): from 21 min (36 k-points, 6 steps) to 31 min (45 k-points, 11 steps) on 16 vCPUs (AMD EPYC), summing to 76 min.", "r²SCAN single point, with its SCF unconverged, 5 runs (spin-polarised): from 6.5 min (24 atoms, 45 k-points, light settings) to 69 min (48 atoms, 56 k-points) on 16 vCPUs (AMD EPYC), summing to 2.2 h.", "r²SCAN single point with band energies, with its SCF unconverged, 6 runs (24 atoms, 112 k-points, spin-polarised): from 17 min to 30 min (both of those: bands at 199 k-points) on 16 vCPUs (AMD EPYC), summing to 2.3 h.", "r²SCAN single point with band energies, 3 runs (24 atoms, 112 k-points, spin-polarised): from 63 min (bands at 199 k-points) to 78 min (bands at 85 k-points) on 32 vCPUs (AMD EPYC), summing to 3.6 h.", "Together these used 470 vCPU-hours."]}}